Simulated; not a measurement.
{"formula": "EuFe4Cm3O12", "space_group": "Pm", "property": "refractive index and optical absorption", "method": {"name": "r²SCAN+U by independent particles, moved to HSE06's gap, without excitons, local fields, phonons or spin–orbit coupling", "program": "dft", "known_error": "In our test on PbTe, whose gap spin–orbit coupling nearly closes, this method falsely made it a solar cell of 28% efficiency."}, "notes": ["Spin–orbit coupling, which is left out, splits a partly filled f shell, and may change the gap and this spectrum markedly.", "HSE06 can hold up moments and open a false gap in a compound that is really a metal, as many with one d electron or a mixed valence are.", "The onsets share the error of HSE06's gap. We have no test on such magnets, and in our tests on four magnetic dioxides of actinides HSE06 missed the measured gap by 0.3 eV on average.", "Coordinates of k are in the reciprocal axes of the conventional cell.", "The remaining notes are on the crystal's structure and ground state.", "Nearly all the compounds of Cm from which the hull is built are copies of like elements' compounds, so a missing competing phase is likelier than usual.", "r²SCAN puts Eu's filled 4f levels too high, which narrows the gap of a compound of divalent Eu or closes it, and its volume can be 5% too small. It also binds trivalent Eu too weakly, by about 0.6 eV for each Eu atom beyond its usual error, in our test against measurement.", "Beside the open 4f shell of trivalent Ce, Eu or Yb, the gap in r²SCAN+U usually opens at the 4f levels, and was 4 to 8 times too narrow in our tests on five oxides.", "With spin–orbit coupling a gap in r²SCAN+U is usually too narrow, so it needn't be nearer the real one than the gap without.", "r²SCAN+U can choose the wrong magnetic order, or give one to a crystal that really has none."], "caution": "Some of these results are doubtful; see the notes after them.", "values": {"refractive_index_at_long_wavelengths": 2.26, "electronic_permittivity": 5.12, "refractive_index_at_589_nm": 2.46, "refractive_index_at_589_nm_by_polarisation": {"at 4° from b": 2.43, "at 28° from c": 2.46, "at 28° from a": 2.49}, "birefringence_at_long_wavelengths": 0.04, "birefringence_at_589_nm": 0.061, "abbe_number": null, "onset_of_direct_absorption_at_1_per_μm_eV": 2.41, "onset_above_band_gap_eV": 0.05, "onset_of_direct_absorption_at_10_per_μm_eV": 2.45, "direct_absorption_at_589_nm_per_μm": 0, "efficiency_of_an_ideal_solar_cell_0.5_μm_thick_by_direct_absorption_percent": 13.6}, "structure": {"cell": {"a": 5.416, "b": 7.75, "c": 5.618, "beta": 90.19}, "sites": [["Eu", "1a", 0.0046, 0, -0.0043], ["Fe", "2c", 0.0131, 0.2491, 0.4407], ["Fe", "2c", 0.5149, 0.2495, 0.9423], ["Cm", "1a", 0.5281, 0, 0.4989], ["Cm", "1b", 0.0286, 0.5, 0.884], ["Cm", "1b", 0.4993, 0.5, 0.3848], ["O", "1a", 0.1078, 0, 0.4121], ["O", "1a", 0.4179, 0, 0.9126], ["O", "1b", 0.6081, 0.5, 0.9695], ["O", "1b", 0.9191, 0.5, 0.4696], ["O", "2c", 0.214, 0.2982, 0.1432], ["O", "2c", 0.312, 0.2996, 0.6443], ["O", "2c", 0.7131, 0.2008, 0.2407], ["O", "2c", 0.8132, 0.1995, 0.7409]], "relaxed_in": "r²SCAN+U (U = 2.5 eV on Fe)", "starting_structure": "a guess, made by putting other elements into another crystal's structure, with its cell estimated from like compounds, by learned potentials and a fit to DFT's volumes"}, "ground_state": {"method": "r²SCAN+U", "program": "dft", "energy_above_hull_meV_per_atom": 0, "magnetic_order": "ferrimagnetic"}, "notes_on_the_results": {"notes": ["Spin–orbit coupling takes much of r²SCAN+U's gap, so this spectrum, which lacks it, may be far from the real one.", "Every transition is moved up by 2.13 eV, which makes the least direct gap 2.41 eV, as in HSE06. The band gap in HSE06 is 2.36 eV, and without phonons nothing is absorbed between the two.", "The transition across r²SCAN+U's least direct gap, at a point near k = (0.25, 0.44, 0.36), is forbidden or nearly so: its Kane energy 2|p|²/m is under 0.01 eV. No transition at that point up to 3.0 eV higher has a mean Kane energy of 1 eV. But absorption is strong just above that gap, so the transition across the least direct gap doesn't describe the edge.", "Up to 9 eV, the mean ε₂, smoothed by 0.1 eV, has peaks of 3.1 at 2.6 eV, 3.6 at 5.2 eV and 6.1 at 6.2 eV.", "The mean index doesn't rise from 656 nm to 486, where it is 2.39 and 2.29, so it has no Abbe number.", "Sunlight (AM1.5G) offers 8.1 mA/cm² above the band gap of 2.36 eV, of which a film 500 nm thick on a mirror, with no reflection at its front, absorbs 7.2 by direct transitions. With only the radiative loss of a perfect absorber with that gap, a film's efficiency would be 13.6%. That is as uncertain as the absorption near the edge.", "The shift exceeds the gap that it corrects, so the strength of the absorption near the edge is uncertain. Where that absorption is strong, the index is uncertain too, even at long wavelengths. In a magnet one shift for all transitions is crude, and those within an ion's own shell, which colour many such crystals, are missing. Its magnetic order, with its orbitals, has less symmetry than the given structure, and so adds to any difference between polarisations. Domains, or warmth, would average that part out. With Cm, spin–orbit coupling could lower the edge by anything from almost nothing to about 1.2 eV, and no value from this spectrum is corrected for that. If p, d or f levels of Cm form a band edge, spin–orbit coupling mixes them, which can brighten a weak or forbidden transition, though not one that parity forbids. r²SCAN+U misplaces the f levels of Eu and Cm, so the transitions from or to them are unreliable.", "The remaining notes are on the crystal's structure and ground state.", "Its Eu has a moment of about 6 μB, which marks it as trivalent, or nearly so. The real trivalent ion has no moment in its ground state, since its orbital moment, which is left out here, cancels its spin. r²SCAN+U also puts its one empty majority-spin 4f level at or just above the Fermi level, which closes any real gap or makes it far too narrow."]}, "run_times": {"this_property": ["HSE06 single point with band energies (20 atoms, 36 k-points, bands at 10 k-points, spin-polarised): 12 min on 16 vCPUs (AMD EPYC).", "r²SCAN+U single point with independent-particle optics, 2 runs (20 atoms, 168 k-points, spin-polarised): 4.9 min (1 k-point for the optics, 91 empty bands) and 17 min (122 empty bands, k·p interpolation between the k-points) on 16 vCPUs (AMD EPYC).", "Together these used 9.0 vCPU-hours."]}}